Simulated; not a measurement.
{"formula": "Zn2OF2", "space_group": "Ibam", "property": "lattice thermal conductivity", "of": {"temperature_K": 300}, "method": {"name": "harmonic phonons by finite displacements in r²SCAN", "program": "Our DFT code for the forces and phonopy 4.13 for the interpolation, with our own scripts for the force constants and sums", "known_error": "In our tests of r²SCAN, 11 of 136 crystals with a measured structure had an imaginary mode, and in 7 crystals whose lowest mode was at 20i to 73i cm⁻¹, VASP's lay within 9 cm⁻¹ of it."}, "notes": ["The remaining notes are on the crystal's structure and ground state.", "The gap of an oxide of Zn, Cd, In or tetravalent Sn in r²SCAN is often half the real one."], "caution": "Some of these results are doubtful; see the notes after them.", "values": {"conductivity_W_per_m_K": null}, "structure": {"cell": {"a": 5.126, "b": 8.103, "c": 5.673}, "sites": [["Zn", "8j", 0.2057, 0.104, 0], ["O", "4a", 0, 0, 0.25], ["F", "8j", 0.0707, 0.3395, 0]], "relaxed_in": "r²SCAN", "starting_structure": "a calculated one from the Open Quantum Materials Database"}, "ground_state": {"method": "r²SCAN", "program": "our DFT code", "energy_above_hull_meV_per_atom": 85, "magnetic_order": "none"}, "notes_on_the_results": {"notes": ["No conductivity was calculated, since the Boltzmann equation needs every phonon to be real.", "There are imaginary modes at 1 of the 5 wavevectors that were calculated. The lowest calculated mode is 43i cm⁻¹ at Γ. It has 83% of its kinetic energy on F and 14% on Zn, and moves the atoms mostly along c. F moves furthest. So the crystal would distort at 0 K, unless zero-point motion prevents it. Heat can make such a structure stable, which harmonic phonons can't show."]}, "run_times": {"this_property": ["Our DFT code, r²SCAN single point, 11 runs (10 atoms, 6×6×6 k-mesh): 10 to 44 s each on 4 vCPUs (Intel Xeon), summing to 6.0 min.", "Our DFT code, r²SCAN single point, 31 runs (20 atoms, 108 k-points): 8 to 26 s each on 16 vCPUs, summing to 8.1 min.", "Our DFT code, r²SCAN DFPT permittivity and Born charges with their ground state (10 atoms, 128 k-points, further k-points of its own for the field's response): 38 s on 16 vCPUs (Intel Xeon).", "phonopy, phonon spectrum and thermal properties from given force constants (10 atoms): 4 s on 4 vCPUs (AMD EPYC).", "phonopy, phonon density of states from given force constants (10 atoms): 2 s on 4 vCPUs (AMD EPYC).", "Together these used 2.7 vCPU-hours."]}}